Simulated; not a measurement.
{"formula": "La2MgNi4Ga3", "space_group": "P-4m2", "property": "electric field gradients and quadrupole couplings", "method": {"name": "r²SCAN", "program": "our DFT code", "known_error": "In our tests on 74 crystals, 83 quadrupole couplings of various elements lay typically 10% from the measured ones, and within 25% four times in five, though small ones can be far off."}, "notes": ["The gradients are for atoms at rest. Vzz is the tensor's principal value of largest size. A coupling is the size of eQVzz/h, for the isotope's tabulated quadrupole moment Q (Stone, IAEA, INDC(NDS)-0833, 2021). A site's number counts its element's sites in the structure's order."], "caution": "Some of these results are doubtful; see the notes after them.", "structure": {"cell": {"a": 4.2, "c": 10.103}, "sites": [["La", "2g", 0, 0.5, 0.2627], ["Mg", "1a", 0, 0, 0], ["Ni", "1c", 0.5, 0.5, 0.5], ["Ni", "1d", 0, 0, 0.5], ["Ni", "2g", 0, 0.5, 0.8565], ["Ga", "1b", 0.5, 0.5, 0], ["Ga", "2g", 0, 0.5, 0.6139]], "relaxed_in": "r²SCAN", "starting_structure": "a calculated one from the Alexandria database"}, "values": {"sites": {"La": {"Vzz_1e21_V_per_m2": -4.38, "asymmetry": 0.48, "isotope": "139La", "quadrupole_coupling_size_MHz": 21.8, "highest_NQR_line_MHz": 4.56}, "Mg": {"Vzz_1e21_V_per_m2": 0.38, "asymmetry": 0.0, "isotope": "25Mg", "quadrupole_coupling_size_MHz": 1.84, "highest_NQR_line_MHz": 0.552}, "Ni1": {"Vzz_1e21_V_per_m2": 1.89, "asymmetry": 0.0, "isotope": "61Ni", "quadrupole_coupling_size_MHz": 7.4, "highest_NQR_line_MHz": 3.7}, "Ni2": {"Vzz_1e21_V_per_m2": 1.77, "asymmetry": 0.0, "isotope": "61Ni", "quadrupole_coupling_size_MHz": 6.93, "highest_NQR_line_MHz": 3.47}, "Ni3": {"Vzz_1e21_V_per_m2": 3.13, "asymmetry": 0.27, "isotope": "61Ni", "quadrupole_coupling_size_MHz": 12.2, "highest_NQR_line_MHz": 6.2}, "Ga1": {"Vzz_1e21_V_per_m2": -1.8, "asymmetry": 0.0, "Vzz_axis": "along c", "isotope": "69Ga", "quadrupole_coupling_size_MHz": 7.44, "highest_NQR_line_MHz": 3.72}, "Ga2": {"Vzz_1e21_V_per_m2": -0.99, "asymmetry": 0.35, "Vzz_axis": "along c (towards a neighbouring Ni)", "isotope": "69Ga", "quadrupole_coupling_size_MHz": 4.1, "highest_NQR_line_MHz": 2.09}}}, "ground_state": {"method": "r²SCAN", "program": "our DFT code", "energy_above_hull_meV_per_atom": 52, "magnetic_order": "none"}, "notes_on_the_results": {"notes": ["By Löwdin's projections, Ga1's p orbital along the axis of Vzz holds 0.88 electrons, and the two across it 0.95 each on average; Ga2's p orbital along the axis of Vzz holds 0.88 electrons, and the two across it 0.83 each on average. These counts move charge from anions to cations, so they compare only between sites with like neighbours, and to about 0.03 electron. So small an imbalance says little about the gradient.", "The gradient at Ni1, Ni2 and Ni3 is less sure than the known error says. In our repeats of gradients over 0.3 × 10²¹ V/m² that passed our other checks, our DFT code's and VASP's sizes differed by over a quarter at 17 of 48 sites of Ni and 12 of 44 of Ir, against 4% of all others.", "At La, Mg, Ni1, Ni2 and Ni3, a coarser mesh of k-points may change the gradient by up to a quarter, or by 0.04 × 10²¹ V/m² where it is small."]}, "run_times": {"this_property": ["Our DFT code, r²SCAN single point with electric field gradients (10 atoms, 2,250 k-points): 48 s on 16 vCPUs (Intel Xeon).", "Our DFT code, r²SCAN single point with electric field gradients (10 atoms, 1,024 k-points): 1.9 min on 4 vCPUs (Intel Xeon).", "Our DFT code, r²SCAN single point (10 atoms, 486 k-points): 88 s on 4 vCPUs (AMD EPYC).", "Together these used 26 vCPU-minutes."]}}